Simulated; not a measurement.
{"formula": "BaCaAu2Al2", "space_group": "P-3m1", "property": "optical response and colour of a metal", "method": {"name": "r²SCAN", "program": "dft", "known_error": "In our tests on 21 metals, its reflectance near 633 nm missed the measured one by 4 percentage points in the median, but by 19 to 28 in copper, TiN and AuAl₂, and in an earlier test by 38 in VN."}, "notes": ["The spectrum is that of independent particles, without local fields or spin–orbit coupling. The free electrons' damping isn't calculated, but taken as 0.1 eV. The transitions between bands are smeared by 0.1 eV, and their lifetimes, which would smooth peaks and dips, are left out.", "A reflectance is a flat surface's at normal incidence, and the colour is that of its mirror reflection in daylight. They and ε are means over polarisations. The film is free-standing and has that mean ε, and the sunlight is AM1.5G. The sphere is far smaller than the wavelength, and a value for a range is a mean over photon energy.", "r²SCAN puts the filled d bands of Au too high, so any transitions from them begin too low, in a true metal by some tenths of an eV.", "The lowest plasmon is taken as the first energy at which ε₁ rises through zero with an ε₂ under 2, or under 5 if that zero is sharp. The strongest peak of energy loss can lie far higher."], "values": {"unscreened_plasma_energy_of_free_electrons_eV": 4.42, "least_unscreened_plasma_energy_over_polarisations_eV": 1.47, "polarisation_of_plasmon_and_onset": "across c", "lowest_plasmon_eV": 3.22, "interband_onset_eV": null, "width_of_clear_window_above_plasmon_eV": 0.0, "reflectance_percent": {"450 nm": 63, "550 nm": 71, "633 nm": 68, "650 nm": 67}, "permittivity_at_633_nm": {"ε1": -11, "ε2": 19}, "interband_ε2": {"0.5 eV": 27, "0.75 eV": 16, "1 eV": 18, "1.25 eV": 23, "1.5 eV": 29, "2 eV": 17, "3 eV": 4.4, "5 eV": 5.3}, "plasmonic_quality_−ε1/ε2_at_633_nm": 0.57, "colour_CIELAB": {"L*": 87, "a*": -2, "b*": 5, "C*": 6}, "sunlight_absorbed_by_an_opaque_piece_percent": 37, "daylight_through_a_10_nm_film_percent": 33, "width_of_hyperbolic_range_eV": 0.08, "absorption_of_a_small_sphere_in_water_um2_per_um3": {"400 to 700 nm": 39, "700 to 1350 nm": 4.6}, "mean_interband_ε2_from_800_to_2500_nm": 22}, "structure": {"cell": {"a": 4.593, "c": 8.298}, "sites": [["Ba", "1a", 0, 0, 0], ["Ca", "1b", 0, 0, 0.5], ["Au", "2d", "1/3", "2/3", 0.3035], ["Al", "2d", "1/3", "2/3", 0.6959]], "relaxed_in": "r²SCAN", "starting_structure": "a calculated one from the Alexandria database"}, "ground_state": {"method": "r²SCAN", "program": "dft", "energy_above_hull_meV_per_atom": 87, "magnetic_order": "none"}, "notes_on_the_results": {"notes": ["The free electrons' plasma energy is 4.42 eV (5.3 across c and 1.5 along c). The plasmon is given for light polarised across c, where the crystal conducts best. With the transitions between bands, the lowest plasmon lies at 3.22 eV, where that polarisation's ε₁ rises through zero and ε₂, with the free electrons' part, is 1.4. By axis, the lowest plasmons are: 3.22 eV across c and none under 8 eV (a zero at 0.21 eV is too damped) along c.", "Up to 8 eV, the mean ε₂ of the transitions between bands has local peaks of 29 at 1.5 eV and 6.7 at 3.8 eV. For light polarised across c, the ε₂ of the transitions between bands is already over 1 at 0.3 eV, the lowest energy that is looked at, so no onset is given. It is over 1 at the plasmon, so no clear window, in which it would stay under 1, opens there.", "At 633 nm, by axis, ε is −16 + 16i across c and 0.38 + 24i along c. Depending on the polarisation, it reflects 74% across c and 57% along c, a contrast of 17 points.", "Between 0.5 and 5 eV, a small sphere of it in water absorbs with its most prominent peak at 2.93 eV, where its cross-section for each volume is 122 μm² per μm³ and ε is −3.3 + 1.8i for the polarisation that absorbs most. The sphere's plasmon needs ε₁ near −3.5 and a small ε₂.", "From 0.77 eV to 0.85 eV the crystal is hyperbolic: ε₁ is negative for one polarisation and positive for another, and in both larger in size than ε₂. The loss matters least at 0.80 eV, where ε is −28 + 23i across c and 14 + 12i along c. Its lower end is set by the positive ε₁, and just beyond it ε is 12 + 13i along c. Its upper end is set by the negative ε₁, and just beyond it ε is −22 + 22i across c."]}, "run_times": {"this_property": ["r²SCAN single point with independent-particle optics (6 atoms, 450 k-points, 86 bands, k·p interpolation between the k-points): 43 s on 4 vCPUs (AMD EPYC)."]}}